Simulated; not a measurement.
{"formula": "Bi2MnS4", "space_group": "C2/m", "property": "band gap and magnetic moments under pressure", "method": {"name": "r²SCAN, from cells of slightly less and more volume with the shape and atoms relaxed, at 0 K", "program": "dft", "known_error": "In our tests of r²SCAN on nine mostly stiff crystals without moments, the gap's dE/d ln V was on average 1.0 eV from the measured one and its dE/dP 7 meV per GPa, though a soft crystal's error per GPa can be many times that, and those tests say nothing of a magnet's slopes."}, "notes": ["The slopes leave out spin–orbit coupling, which can change them.", "The remaining notes are on the crystal's structure and ground state.", "Without spin–orbit coupling, the gap in r²SCAN of a compound of Pb, Bi or Po can be far wider than the real one, as it is in PbTe and Bi₂Te₃.", "With spin–orbit coupling a gap in r²SCAN is usually too narrow, so it needn't be nearer the real one than the gap without.", "r²SCAN can choose the wrong magnetic order, or give one to a crystal that really has none."], "caution": "Some of these results are doubtful; see the notes after them.", "structure": {"cell": {"a": 12.699, "b": 3.924, "c": 14.888, "beta": 115.04}, "sites": [["Bi", "4i", 0.2189, 0, 0.3694], ["Bi", "4i", 0.3507, 0, 0.1378], ["Mn", "2a", 0, 0, 0], ["Mn", "2c", 0, 0, 0.5], ["S", "4i", 0.0096, 0, 0.1699], ["S", "4i", 0.165, 0, 0.6754], ["S", "4i", 0.3436, 0, 0.9595], ["S", "4i", 0.3954, 0, 0.5493]], "relaxed_in": "r²SCAN", "starting_structure": "a calculated one from the Open Quantum Materials Database"}, "values": {"gap_slope_with_pressure_meV_per_GPa": -64.0, "gap_slope_with_log_volume_eV": 2.01, "least_direct_gap_slope_with_log_volume_eV": null, "log_moment_slope_with_log_volume": 0.07, "hydrostatic_bulk_modulus_GPa": 31.4}, "ground_state": {"method": "r²SCAN", "program": "dft", "energy_above_hull_meV_per_atom": 4, "band_gap_eV": 1.31, "band_gap_with_spin_orbit_eV": 0.8, "magnetic_order": "antiferromagnetic"}, "notes_on_the_results": {"notes": ["With 2% less and more volume (steps of 0.02 in ln V), and the shape and atoms relaxed, in the same magnetic order, the pressure changes by +0.69 and −0.57 GPa, which is a bulk modulus of 31.4 GPa. Each 1% of volume changes a by 0.22%, b by 0.16% and c by 0.55%, and the angles too.", "The r²SCAN gap changes by −44 meV when squeezed and by +37 meV when stretched, so dE/d ln V is 2.01 eV and dE/dP is −64.0 meV per GPa.", "The least direct gap changes by −28 meV when squeezed and by +20 meV when stretched. Those make no single slope. The squeezed side alone gives a dE/d ln V of 1.42 eV and the stretched side 1.00, and neither counts as a result.", "The integral of the spin density's size, which is 0.69 μB per atom, changes by −0.14% when squeezed and by +0.13% when stretched, so d ln m/d ln V is 0.07.", "The remaining notes are on the crystal's structure and ground state.", "In its magnetic order, a distortion shifts atoms by up to 0.01 Å, which is averaged out in the structure that is given.", "The ground state's band edges weren't searched for again with spin–orbit coupling, so its gap with that may be too wide."]}, "run_times": {"this_property": ["r²SCAN relaxation in a fixed cell, 11 runs (28 atoms, 72 k-points, spin-polarised): from 59 s (3 steps) to 2.0 min (6 steps) on 16 vCPUs (AMD EPYC), summing to 16 min.", "r²SCAN single point with band energies, 3 runs (28 atoms, 72 k-points, bands at 40 k-points, spin-polarised): 44 to 76 s each on 16 vCPUs (AMD EPYC), summing to 2.9 min.", "Together these used 5.2 vCPU-hours."]}}